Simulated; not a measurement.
{"formula": "RbTbSe2", "space_group": "R-3m", "property": "the gap and the moments in a hybrid functional", "method": {"name": "a hybrid functional, starting from the crystal as relaxed in r²SCAN+rVV10", "program": "dft", "settings": {"hybrid": "PBE0"}, "run_in": "PBE0", "as_run": ["The DFT code calculated the crystal as relaxed in r²SCAN+rVV10, with no atom moved, in PBE0, which has 25% exact exchange at every range, with the rest of exchange and correlation from PBE."], "in_general": "Bands and any moments are made self-consistent in the hybrid from the ground state's magnetic order, with atoms held and without spin–orbit coupling. The less a crystal screens, the more exact exchange it needs. In our tests against 125 nonmagnetic solids' measured gaps, HSE06 was mostly nearer where PBE0 gave under 5 eV, which averaged 0.5 too wide. PBE0 was nearer above. Beyond 6.5 eV both fell short. The DFT code gives the levels and the moments, and our own scripts find the band edges among them.", "caveats": ["The 4f electrons of Tb are held in the core, so these bands lack their levels, some of which may really lie inside a gap.", "Our PAW files hold the 4f electrons of Tb in the core, as those of a trivalent ion, so its 4f moments and levels are left out unless a method treats that shell by name."]}, "notes": ["The DFT code calculated the crystal as relaxed in r²SCAN+rVV10, with no atom moved, in PBE0, which has 25% exact exchange at every range, with the rest of exchange and correlation from PBE.", "The 4f electrons of Tb are held in the core, so these bands lack their levels, some of which may really lie inside a gap."], "structure": {"cell": {"a": 4.207, "c": 23.691}, "sites": [["Rb", "3a", 0, 0, 0], ["Tb", "3b", 0, 0, 0.5], ["Se", "6c", 0, 0, 0.2327]], "relaxed_in": "r²SCAN+rVV10", "starting_structure": "a measured one from the Crystallography Open Database"}, "values": {"band_gap_by_PBE0_in_eV": 3.36}, "notes_on_the_results": {"notes": ["Band gap (PBE0): 3.36 eV, indirect, from Γ to the zone-boundary point k = (0, 0.5, 1). The least direct gap is 4.19 eV, at the zone-boundary point k = (0, 0.5, 1). r²SCAN+rVV10's own gap is 2.21 eV, and its least direct gap is 2.95 eV. Here k is in the reciprocal axes of the conventional cell."]}, "run_times": {"this_calculation": ["PBE0 single point with band energies (4 atoms, 100 k-points, bands at 2 k-points): 26 s on 16 vCPUs (Intel Xeon)."]}}